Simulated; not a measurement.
{"formula": "Er5Ru19P12", "space_group": "P-62m", "property": "orbital make-up of the electronic states", "method": {"name": "r²SCAN, with Löwdin's projections of the states", "program": "our DFT code", "known_error": "In our tests on 61 crystals, our DFT code and VASP agreed within 0.05 eV on a centre and 1 point on a share nine times in ten, but another choice of orbitals often changes a share by 10 to 60% of itself, and typically moves a centre by 0.1 eV, or by 0.3 for an early metal's d and 0.7 for a metal's p."}, "notes": ["Our DFT code projects the states on free atoms' orbitals, made orthogonal by Löwdin's method, and our own script averages over energy, so counts and shares are approximate.", "A shell's centre is the mean energy of the middle 80% of its filled states, over all its element's atoms, and its marks are the means around their 10% and 90% points. Its count includes its share of the bonds, so a formally empty shell has one too.", "Energies are from the Fermi level, and states are counted down to −12 eV, or −17 for Er 5d and P 3p. A shell may have gaps between its marks, so its centre is a mean and needn't be a level. Weight in a distant band can pull a mark far out, and the centre too.", "Densities of states are of both spins, and are converged to about 5%, except beside narrow peaks and in dips. Those at the Fermi level are averaged over about 0.1 eV, so beside a steep edge they take in its tail.", "The rest of the states lies in shells that aren't named, such as most elements' outer s, or in no orbital, as between the atoms. Most metals' empty p shells aren't projected on, so their neighbours' counts and shares take in part of that weight.", "The d shell of Er is wide enough to take in part of the neighbours' states, so its weight in the filled states and at the Fermi level can be too high.", "The remaining notes are on the crystal's structure and ground state.", "Er is calculated as trivalent, with its 4f electrons held in the core, so their moment and levels are left out. Its PAW file is pslibrary's, regenerated with an added f projector that was set by agreement with VASP."], "values": {"filled_shells": {"Er 5d": {"electrons_per_atom": 2.1, "centre_eV": -2.92, "lower_mark_eV": null, "upper_mark_eV": -0.5}, "Ru 4d": {"electrons_per_atom": 7.4, "centre_eV": -2.67, "lower_mark_eV": -5.8, "upper_mark_eV": -0.6}, "P 3p": {"electrons_per_atom": 3.3, "centre_eV": -5.16, "lower_mark_eV": -6.7, "upper_mark_eV": -2.1}}, "states_at_the_fermi_level_per_eV_per_atom": 0.41, "mean_states_per_eV_per_atom_in_ranges_from_the_fermi_level": {"−1.5 to 0 eV": 0.98, "−0.3 to 0 eV": 0.64, "0 to 0.3 eV": 0.4, "0 to 1.5 eV": 0.36}, "shares_at_the_fermi_level_percent": {"Ru 4d": 71, "Er 5d": 12, "P 3p": 10, "the rest": 7}, "states_at_the_fermi_level_per_eV_per_atom_of_its_element": {"Er 5d": 0.34, "Ru 4d": 0.56, "P 3p": 0.12}}, "structure": {"cell": {"a": 12.413, "c": 3.95}, "sites": [["Er", "2c", "1/3", "2/3", 0], ["Er", "3g", 0.1834, 0, 0.5], ["Ru", "1a", 0, 0, 0], ["Ru", "3f", 0.5547, 0, 0], ["Ru", "3g", 0.7178, 0, 0.5], ["Ru", "6j", 0.1852, 0.8083, 0], ["Ru", "6k", 0.1261, 0.4925, 0.5], ["P", "3f", 0.3726, 0, 0], ["P", "3f", 0.8157, 0, 0], ["P", "6k", 0.1716, 0.6941, 0.5]], "relaxed_in": "r²SCAN", "starting_structure": "a calculated one from the Materials Project"}, "ground_state": {"method": "r²SCAN", "program": "our DFT code", "energy_above_hull_meV_per_atom": 0, "magnetic_order_without_4f_moments": "none"}, "notes_on_the_results": {"notes": ["Part of Er 5d lies far down, among the s bands, which pull its lower mark down to −8.9 eV, so that isn't given as a value.", "Within 1.5 eV of the Fermi level the density of states, per eV and atom and averaged over about 0.1 eV, is highest (1.28) at the lower end of that range. Within 1.5 eV of the Fermi level it is lowest (0.20) at +0.70 eV."]}, "run_times": {"this_property": ["Our DFT code, r²SCAN single point with density of states (36 atoms, 144 k-points, 612-point k-mesh for the density of states): 5.8 min on 16 vCPUs (Intel Xeon)."]}}